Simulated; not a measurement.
{"formula": "PdAgSn", "space_group": "P4/nmm", "property": "Bader charges", "method": {"name": "r²SCAN, with Bader's analysis of the density", "program": "our DFT code", "known_error": "In our tests on over 100 crystals, our DFT code's and VASP's mean charges of an element differed by 0.01 e in the median, and by about 0.3 e at most, in perchlorates, where our DFT code's match a calculation with all the electrons."}, "notes": ["A Bader charge is not an oxidation state: in a salt it's usually smaller, and in an alloy it also counts how the atoms share the space.", "Our own script averages the atoms' charges, and gives any maximum of the density on a bond between two like atoms of a non-metal or metalloid to those atoms.", "Electrons between the atoms, as in an electride, count as an atom's unless the density has a maximum there.", "The values leave out spin–orbit coupling."], "structure": {"origin_choice": 2, "cell": {"a": 3.556, "c": 8.73}, "sites": [["Pd", "2c", 0.25, 0.25, 0.091], ["Ag", "2c", 0.25, 0.25, 0.4254], ["Sn", "2c", 0.25, 0.25, 0.774]], "relaxed_in": "r²SCAN", "starting_structure": "a calculated one from the Alexandria database"}, "values": {"mean_charges_e": {"Pd": -0.44, "Ag": -0.08, "Sn": 0.52}, "mean_basin_volumes_Å3": {"Pd": 18.0, "Ag": 18.2, "Sn": 18.9}}, "ground_state": {"method": "r²SCAN", "program": "our DFT code", "energy_above_hull_meV_per_atom": 122, "magnetic_order": "none"}, "run_times": {"this_property": ["Our DFT code, r²SCAN single point with Bader charges (6 atoms, 768 k-points): 45 s on 4 vCPUs (Intel Xeon)."]}}